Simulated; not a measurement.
{"formula": "Sr2CuO2Cl2", "space_group": "I4/mmm", "property": "relaxed structure and ground state", "method": {"name": "r²SCAN0", "program": "dft", "in_general": "The crystal is relaxed with density functional theory in a plane-wave PAW code, using r²SCAN0, a hybrid of r²SCAN with a quarter of exact exchange, with spin. DFT starts from a learned potential's guess (PET-MAD or PET-OMat) where that lies near the starting structure, and from the starting structure too where the guess goes far. A few collinear magnetic orders are tried wherever a moment survives, and the relaxation keeps the starting symmetry unless such an order lowers it. All this is at 0 K, for perfectly ordered crystals, without zero-point energy, spin–orbit coupling, a Hubbard U or long-range dispersion forces. Here r²SCAN relaxes each crystal first and searches its magnetic orders. r²SCAN0 then relaxes it again on a coarser k-mesh, and its energy is corrected to the usual mesh by the change that r²SCAN shows between the two. In HSE06, where we tested it, that leaves an error of about 2 meV per atom in an insulator, and up to 20 in a metal. Where both functionals give a crystal no moments and a gap of over 0.15 eV, and r²SCAN shows that the coarser mesh displaces its structure, that is corrected in the same way."}, "structure": {"cell": {"a": 3.95, "c": 15.712}, "sites": [["Sr", "4e", 0, 0, 0.394], ["Cu", "2a", 0, 0, 0], ["O", "4c", 0, 0.5, 0], ["Cl", "4e", 0, 0, 0.1818]], "relaxed_in": "r²SCAN0", "starting_structure": "a measured one from the Crystallography Open Database", "before_relaxation": {"space_group": "I4/mmm", "cell": {"a": 3.975, "c": 15.618}, "sites": [["Sr", "4e", 0, 0, 0.3922], ["Cu", "2a", 0, 0, 0], ["O", "4c", 0, 0.5, 0], ["Cl", "4e", 0, 0, 0.1832]]}}, "values": {"volume_Å3_per_atom": 17.51, "density_g_per_cm3": 4.63, "formation_energy_eV_per_atom": -2.451, "band_gap_eV": 4.33, "least_direct_gap_eV": 5.12, "magnetic_order": "antiferromagnetic", "net_spin_moment_μB_per_formula_unit": 0.0, "largest_atomic_spin_moment_μB": 0.73}, "measured": ["Measured at an unlisted temperature: a = 3.975 Å and c = 15.618 Å (Grande and Müller-Buschbaum, Zeitschrift für anorganische und allgemeine Chemie, 1975; COD 2002194). The relaxed volume is 0.7% smaller. In the measured cell, the relaxed fractional coordinates put every atom within 0.03 Å of its measured place."], "notes_on_the_results": {"notes": ["Relaxed Sr₂CuO₂Cl₂: space group I4/mmm, 7 atoms in the primitive cell, 17.51 Å³ per atom, 4.63 g/cm³", "Neighbours: Sr has 4 O at 2.58 Å, 5 Cl (4 at 3.04 and 1 at 3.33 Å), 4 Cu at 3.25 Å and 1 Sr at 3.33 Å. Cu has 4 O at 1.98 Å and 2 Cl at 2.86 Å [CuO₄Cl₂ octahedron, uneven bonds]. O has 2 Cu at 1.98 Å (180° apart) and 4 Sr at 2.58 Å. Cl has 1 Cu at 2.86 Å and 5 Sr (4 at 3.04 and 1 at 3.33 Å). The shortest Cu–Cu distance is 3.95 Å.", "Formation energy: −2.451 eV per atom, from fcc Sr (space group Fm-3m, ferromagnetic in the lowest state that our search found in r²SCAN0, unlike the real metal), fcc Cu (space group Fm-3m), O₂ molecules and Cl₂ molecules.", "Magnetism: antiferromagnetic, with no net moment. Spins are opposed in all of the Cu–Cu pairs at 3.95 Å and in none at 5.59 Å. The spins form alternating (110) layers, 2.8 Å apart. The pairs that O bridges at over 140° are Cu–O–Cu at 3.95 Å (180°), all opposed. The moments within atomic spheres, whose radii are about 0.4 of each atom's shortest bond and so grow with it, are Cu ±0.73 μB. r²SCAN searched the magnetic orders from five collinear starts, and its best with opposed spins was then relaxed in r²SCAN0, as were parallel spins. In r²SCAN0 it lies 133 meV per Cu below them. In r²SCAN itself, the best order with opposed spins lies 78 meV per Cu below parallel spins.", "r²SCAN had relaxed the crystal to 17.68 Å³ per atom.", "Band gap (r²SCAN0): 4.33 eV, indirect. The least direct gap is 5.12 eV. That is in the zone of the magnetic cell, which is twice as large as the crystal's primitive cell and folds its bands. On this structure r²SCAN's gap is 0.60 eV, and its least direct gap is 1.23 eV."]}, "run_times": {"this_calculation": ["r²SCAN single point, 17 runs: from 5 s (7 atoms, 64 k-points, spin-polarised) to 25 s (7 atoms, 800 k-points, spin-polarised) on 4 vCPUs, summing to 3.4 min.", "r²SCAN single point, 4 runs (14 atoms, spin-polarised): from 6 s (200 k-points) to 14 s (100 k-points, light settings) on 16 vCPUs (AMD EPYC), summing to 33 s.", "r²SCAN relaxation, 3 runs (spin-polarised, 4 steps): from 6 s (14 atoms, 72 k-points) to 7 s (7 atoms, 400 k-points) on 16 vCPUs, summing to 20 s.", "r²SCAN0 single point, 4 runs (spin-polarised): from 18 s (14 atoms, 36 k-points) to 1.8 min (7 atoms, 64 k-points) on 16 vCPUs, summing to 4.0 min.", "PBEsol+U single point, 5 runs (spin-polarised): from 3 s (7 atoms, 25 k-points) to 6 s (14 atoms, 15 k-points) on 4 vCPUs (AMD EPYC), summing to 20 s.", "PBEsol+U search for the lowest filling of the orbitals, 2 runs (spin-polarised, light settings): 2 s (7 atoms, 25 k-points) and 4 s (14 atoms, 15 k-points) on 4 vCPUs (AMD EPYC).", "r²SCAN0 single point, 3 runs (spin-polarised): from 2.4 min (14 atoms, 32 k-points) to 11 min (7 atoms, 64 k-points) on 16 vCPUs, summing to 18 min.", "r²SCAN0 relaxation, 2 runs (spin-polarised, 4 steps): 21 s (7 atoms, 64 k-points) and 66 s (14 atoms, 32 k-points) on 16 vCPUs.", "r²SCAN single point with band energies, 3 runs (14 atoms, 200 k-points, spin-polarised): from 10 s (bands at 65 k-points) to 24 s (bands at 34 k-points) on 16 vCPUs, summing to 47 s.", "r²SCAN0 single point with band energies (14 atoms, 36 k-points, bands at 4 k-points, spin-polarised): 2.1 min on 16 vCPUs (Intel Xeon).", "Together these used 7.6 vCPU-hours."]}}